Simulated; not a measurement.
{"formula": "Nb6SnTe", "space_group": "Pm-3", "property": "electric field gradients and quadrupole couplings", "method": {"name": "r²SCAN", "program": "dft", "known_error": "In our tests on 74 crystals, 83 quadrupole couplings of various elements lay typically 10% from the measured ones, and within 25% four times in five, though small ones can be far off."}, "notes": ["The gradients are for atoms at rest. Vzz is the tensor's principal value of largest size. A coupling is the size of eQVzz/h, for the isotope's tabulated quadrupole moment Q (Stone, IAEA, INDC(NDS)-0833, 2021).", "Spin–orbit coupling is left out, which can move the gradients at and beside Sn and Te. In our tests it moved some heavy elements' by next to nothing, and Bi's in Bi₂Se₃ by over half."], "structure": {"cell": {"a": 5.284}, "sites": [["Nb", "6f", 0.2511, 0, 0.5], ["Sn", "1a", 0, 0, 0], ["Te", "1b", 0.5, 0.5, 0.5]], "relaxed_in": "r²SCAN", "starting_structure": "a guess, made by putting other elements into another crystal's structure, and relaxing or resizing it with learned potentials"}, "values": {"sites": {"Nb": {"Vzz_1e21_V_per_m2": -4.52, "asymmetry": 0.15, "Vzz_axis": "along ⟨100⟩", "isotope": "93Nb", "quadrupole_coupling_size_MHz": 34.9, "highest_NQR_line_MHz": 5.81}, "Sn": {"Vzz_1e21_V_per_m2": 0.0}, "Te": {"Vzz_1e21_V_per_m2": 0.0}}}, "ground_state": {"method": "r²SCAN", "program": "dft", "energy_above_hull_meV_per_atom": 0, "magnetic_order": "none"}, "notes_on_the_results": {"notes": ["By Löwdin's projections, Nb's d orbitals hold 4.46 electrons, and dxy + dx²−y² − (dxz + dyz)/2 − dz² is −0.02, with z along the axis of Vzz. These counts move charge from anions to cations, so they compare only between sites with like neighbours, and to about 0.03 electron. A positive imbalance makes Vzz more positive, but uneven p orbitals, which aren't counted, often outweigh it."]}, "run_times": {"this_property": ["r²SCAN single point with electric field gradients (8 atoms, 2,662 k-points): 8 s on 16 vCPUs (AMD EPYC).", "r²SCAN single point with electric field gradients (8 atoms, 1,372 k-points): 17 s on 4 vCPUs (AMD EPYC).", "r²SCAN single point (8 atoms, 686 k-points): 12 s on 4 vCPUs (AMD EPYC).", "Together these used 4.1 vCPU-minutes."]}}